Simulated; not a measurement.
{"formula": "MgGa4O7", "space_group": "C2/c", "property": "point defect", "of": {"defect": "interstitial H"}, "method": {"name": "r²SCAN supercell at one k-point, searched from several starting structures in PBEsol, corrected for its size, and set against HSE06's band edges", "program": "VASP 6.6.1, with our DFT code for the band edges and the permittivity, and pydefect 0.10.1 for the correction", "known_error": "Hydrogen's levels were 0.07 eV from measured ones on average in eight semiconductors, though in wide gaps it came out deep where a shallow state is also seen; formation energies were 0.5 eV off for Schottky and Frenkel pairs, nearly all in halides, and a like calculation of neutral oxygen vacancies was 0.8 eV off."}, "notes": ["Charges from +1 to −1 were calculated, in a supercell of 96 atoms whose images lie 10.4 Å apart. There, at one mean-value k-point, away from Γ, VASP relaxed eleven defect structures with PBEsol, and then, with r²SCAN, the best at each charge that the defect held. A relaxation stops, often at its first step in the second functional, once it is predicted to gain under 4 meV more in the first or 8 meV in the second, and that gain is counted. One that runs out of steps may have up to 50 meV left. The size correction (after Kumagai and Oba) uses a static permittivity of 6 to 26 by axis.", "Only its likeliest places were calculated, so a lower one may have been missed. Only the nearest neighbours are listed, so longer bonds may be left out. HSE06 often makes so wide a gap too narrow, by a few tenths of an eV or, in the widest, by over 2 eV, so levels may lie further from one edge or both than is given, and one just inside the true gap may be missed. The edges' error also passes into the formation energies of charged states, and of those with a shallow or localised carrier.", "The remaining notes are on the crystal's structure and ground state.", "The gap in r²SCAN is typically 20 to 30% too narrow, by our tests."], "values": {"host_band_gap_eV": 4.5, "stable_charges": [1, -1], "transition_levels": [{"charges": "+1/-1", "above_valence_band_eV": 4.17, "below_conduction_band_eV": 0.34}], "formation_energy_with_fermi_level_at_valence_band_top_eV": {"+1": -2.23, "-1": 6.11}, "formation_energy_with_fermi_level_in_mid_gap_eV": 0.03, "growth_for_these_energies": {"favours_the_defect": "most", "chemical_potentials_from_elements_at_0_K_eV": {"H": -0.71}, "in_equilibrium_with": ["H₂ gas at 1000 K and 1 bar"]}}, "structure": {"cell": {"a": 12.581, "b": 8.856, "c": 5.471, "beta": 104.97}, "sites": [["Mg", "4e", 0, 0.2194, 0.25], ["Ga", "8f", 0.1212, 0.4359, 0.7133], ["Ga", "8f", 0.1465, 0.0836, 0.8319], ["O", "4e", 0, 0.4541, 0.25], ["O", "8f", 0.1014, 0.2414, 0.6141], ["O", "8f", 0.1053, 0.0849, 0.1302], ["O", "8f", 0.1994, 0.4364, 0.0553]], "relaxed_in": "r²SCAN", "starting_structure": "a guess, made by putting other elements into another crystal's structure, and relaxing or resizing it with learned potentials"}, "ground_state": {"method": "r²SCAN", "program": "our DFT code", "energy_above_hull_meV_per_atom": 41, "magnetic_order": "none"}, "notes_on_the_results": {"notes": ["Aligned by the mean electrostatic potential, HSE06's valence-band top lies 0.81 eV below r²SCAN's, and its conduction-band bottom 0.37 eV above r²SCAN's, whose gap is 3.33 eV with the supercell's settings. Unless it is said below, a deep level stays put while those edges move, so its depth changes by that edge's shift.", "The level (+1/−1) takes more than one electron at once (negative U), and there the charge 0 lies 0.30 eV higher by a hydrogen-like estimate.", "At a charge of +1, it has 1 O at 0.98 Å. At a charge of −1, it has 1 Ga at 1.58 Å.", "H₂ is taken as no richer than at 1000 K and 1 bar, and all else is at 0 K. Steam and hydrogen's other gaseous compounds are counted only as solids at 0 K, so in a crystal that hydrogen reduces easily the true formation energy is higher. With the Fermi level less than 2.23 eV above the valence-band top its energy is below zero, so it would form until it had pushed the Fermi level back."]}, "run_times": {"this_property": ["Our DFT code, r²SCAN single point (24 atoms, 36 k-points): 10 s on 4 vCPUs (Intel Xeon).", "Our DFT code, HSE06 single point with band energies (24 atoms, 30 k-points, bands at 2 k-points): 93 s on 16 vCPUs (Intel Xeon).", "Our DFT code, r²SCAN single point with band energies (24 atoms, 64 k-points, bands at 4 k-points): 21 s on 4 vCPUs (Intel Xeon).", "Our DFT code, r²SCAN DFPT Γ-point phonons, permittivity and Born charges with their ground state (24 atoms, 36 k-points, further k-points of its own for the field's response): 65 s on 16 vCPUs (AMD EPYC).", "pydefect, finite-size charge corrections, 12 runs: 2 to 4 s each on 4 vCPUs (AMD EPYC), summing to 32 s.", "Its runs, timed or not, include those on the perfect crystal, and any on an element, but not those behind its hull of competing phases."]}}